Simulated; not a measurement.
{"formula": "SrMnF4", "space_group": "Cmcm", "property": "magnetic ordering temperature, exchange couplings and magnons", "method": {"name": "r²SCAN+U (U = 1.7 eV on Mn) fit to collinear orders' energies, with a classical Monte Carlo", "program": "The DFT code and UppASD 6.0.2", "known_error": "On oxides and fluorides with a U it was mostly too low, and came within a quarter of the measured ordering temperature for 7 of 9 in our first test but only 1 of 11 in a second, where it gave 0.1 to 2 times the measured one, and it was far too high for a ferromagnetic iodide."}, "notes": ["The couplings are from the energies of collinear orders, with the relaxed crystal held. 14 runs were made, in cells of up to 24 atoms. The k-meshes have 24 to 48 points.", "The Curie–Weiss temperature is much rougher than an ordering temperature, and can have the wrong sign where couplings compete.", "A coupling's neighbours are the number of such pairs that an atom of its first site has, on average.", "With the same couplings, quantum spins S would have mean-field and Curie–Weiss temperatures (S + 1)/S times as large as these classical ones.", "With a U the couplings and magnons may still be too strong. Classical spins order too low, which can hide that in the temperature.", "The remaining notes are on the crystal's structure and ground state.", "In our tests on five chlorides and bromides, the gap in r²SCAN with a U was up to 1.5 eV too narrow. We have tested no fluoride, whose gap may be several eV too narrow.", "r²SCAN+U can choose the wrong magnetic order, or give one to a crystal that really has none."], "caution": "Some of these results are doubtful; see the notes after them.", "values": {"neel_temperature_K": 35, "mean_field_temperature_K": 89, "curie_weiss_temperature_K": -92, "model_keeps_the_order": true, "magnon_bandwidth_meV": 9.2, "fastest_magnon_speed_km_per_s": 3.6, "mean_spins_with_what_they_induce_μB": {"Mn": 5.0}, "chief_couplings": [{"pair": "Mn–Mn", "distance_Å": 4.04, "neighbours": 2, "spins": "opposed", "J_meV": -7.36}, {"pair": "Mn–Mn", "distance_Å": 4.16, "neighbours": 2, "spins": "opposed", "J_meV": -4.35}, {"pair": "Mn–Mn", "distance_Å": 5.65, "neighbours": 2, "spins": "parallel", "J_meV": -0.11}, {"pair": "Mn–Mn", "distance_Å": 5.8, "neighbours": 4, "spins": "parallel", "J_meV": -0.03}, {"pair": "Mn–Mn", "distance_Å": 6.18, "neighbours": 4, "spins": "half opposed", "J_meV": 0.0}]}, "structure": {"cell": {"a": 4.155, "b": 15.953, "c": 5.654}, "sites": [["Sr", "4c", 0, 0.3171, 0.25], ["Mn", "4c", 0, 0.0907, 0.25], ["F", "4a", 0, 0, 0], ["F", "4c", 0, 0.6187, 0.25], ["F", "8f", 0, 0.1904, 0.5096]], "relaxed_in": "r²SCAN+U (U = 1.7 eV on Mn)", "starting_structure": "a calculated one from the Alexandria database"}, "ground_state": {"method": "r²SCAN+U", "program": "dft", "energy_above_hull_meV_per_atom": 87, "magnetic_order": "antiferromagnetic"}, "notes_on_the_results": {"notes": ["They are fitted to E = −Σ J e·e over pairs of unit vectors, so a positive J favours parallel spins. There are 6 couplings, out to 7.0 Å, which take in those of longer bonds. Of the couplings, 1 is too small to tell from none, and taken as none. The fit misses the energies by 0.00 meV per spin, where those energies span 23 meV per spin.", "All of one atom's couplings add up to: Mn +23.1 meV. In such a sum each counts as positive where it favours this order. In the model, parallel spins lie 23 meV per spin above this order, with the structure held.", "In the model this order is stable against every small turn, so no spiral, canting or other order lies lower.", "In one direction its order has next to no stiffness, since its layers or chains are hardly coupled or since couplings cancel, and a lone layer or chain of such spins never quite orders. So the Monte Carlo's figure is only an estimate: the temperature at which the order spreads across the finite sample that was simulated, or across one of its layers. Whether and where the real crystal orders would depend on its anisotropy and on quantum fluctuations, which are left out.", "The magnons are from linear spin-wave theory without anisotropy. The long waves' speed in the slowest direction couldn't be settled.", "The remaining notes are on the crystal's structure and ground state.", "Another structure of this formula, one from Alexandria in space group I4_1/a, lies 57 meV per atom below the crystal."]}, "run_times": {"this_property": ["r²SCAN+U single point, 13 runs (spin-polarised): from 18 s (12 atoms, 48 k-points) to 63 s (24 atoms, 24 k-points) on 4 vCPUs (Intel Xeon), summing to 8.1 min.", "r²SCAN+U single point (24 atoms, 24 k-points, spin-polarised): 11 s on 16 vCPUs (Intel Xeon).", "UppASD, classical Heisenberg Monte Carlo temperature scan with the model's ground state and spin waves (4 spins and 28 couplings per cell, supercells of some thousands of spins): 50 s on 16 vCPUs (AMD EPYC).", "Together these used 49 vCPU-minutes."]}}